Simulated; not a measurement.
{"formula": "NiHfTeO6", "space_group": "P-31c", "property": "altermagnetism and spin splitting", "method": {"name": "r²SCAN+U (U = 2.4 eV on Ni)", "program": "dft", "known_error": "Its classing of a given order agreed with a second analysis for all 137 antiferromagnets in our tests, and r²SCAN overstated the largest splitting by 40% in the one metal that we set against photoemission (Yang et al., arXiv:2405.12575)."}, "notes": ["These values belong to the calculated collinear order, which may well not be the real one, and another order would have others.", "In the calculated order, spins are opposed in all of the Ni–Ni pairs at 4.40 Å and in none at 5.25 Å. The real crystal's pattern can be another.", "The remaining notes are on the crystal's structure and ground state.", "In our tests on oxides of divalent Mn or Ni, the gap in r²SCAN with a U was mostly too narrow, by up to 1.8 eV.", "r²SCAN+U can choose the wrong magnetic order, or give one to a crystal that really has none."], "values": {"is_altermagnet": true, "largest_spin_moment_within_a_sphere_μB": 1.76, "wave_type": "g", "mean_splitting_in_the_top_1_eV_of_filled_states_eV": 0.018, "mean_splitting_in_the_bottom_1_eV_of_empty_states_eV": 0.02, "largest_splitting_in_those_filled_states_eV": 0.139, "is_clearly_below_other_sorts_of_order": null, "best_other_order_less_best_altermagnet_meV_per_magnetic_atom": 1.1}, "structure": {"cell": {"a": 5.247, "c": 8.796}, "sites": [["Ni", "2b", 0, 0, 0], ["Hf", "2c", "1/3", "2/3", 0.25], ["Te", "2d", "2/3", "1/3", 0.25], ["O", "12i", 0.0222, 0.3596, 0.6305]], "relaxed_in": "r²SCAN+U (U = 2.4 eV on Ni)", "starting_structure": "a calculated one from the Alexandria database"}, "ground_state": {"method": "r²SCAN+U", "program": "dft", "energy_above_hull_meV_per_atom": 129, "magnetic_order": "antiferromagnetic"}, "notes_on_the_results": {"notes": ["It is an altermagnet, of g-wave type. No translation or inversion takes one spin's atoms to the other's, but a twofold rotation does. So the two spins' bands are split, with a sign that changes across four surfaces through Γ. Of the orders that were searched, the best that isn't an altermagnet lies 1.1 meV per Ni higher. That compares the best order of each sort on the structure and k-points of the search's rougher runs, and so leaves out what each gains by relaxing. An order that alternates from cell to cell is no altermagnet. For each of the 3 distinct ways to double the cell, the one that is most like this order was also run, with no atom moved from this order's own relaxed structure. The lowest of those, which alternates across the (101) planes, lies 1.8 meV per Ni higher. The energy that is given for the best other order counts the lowest of the doubled cells too.", "The splittings leave out spin–orbit coupling, and are between each band and the same band of the other spin at its k-point. A mean splitting is over a mesh of 1,009 k-points that is skewed to keep off the planes where symmetry allows no splitting. The largest splitting found in the top 1 eV of the filled states is 0.14 eV, between −0.95 and −0.81 eV from the valence top, at a point near k = (0.28, 0.07, 0.31). Bands are paired in order of energy, which understates a splitting where they cross. Here k is in the reciprocal axes of the conventional cell."]}, "run_times": {"this_property": ["r²SCAN+U single point with band energies, 2 runs (18 atoms, 245 k-points, bands at 252 k-points, spin-polarised): 41 to 60 s each on 16 vCPUs (AMD EPYC).", "r²SCAN+U single point, 4 runs (spin-polarised): from 13 s (18 atoms, 144 k-points) to 62 s (36 atoms, 72 k-points) on 16 vCPUs (AMD EPYC), summing to 2.4 min.", "Together these used 65 vCPU-minutes."]}}